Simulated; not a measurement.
{"formula": "Cs3La(AsO4)2", "space_group": "P-3m1", "property": "band gap", "method": {"name": "HSE06, without phonons or spin–orbit coupling, but for the values that name the coupling", "program": "dft", "known_error": "In our tests on crystals other than halides to which it gave 4 to 6 eV, HSE06 missed 14 measured band gaps by 0.4 eV on average, nearly always too narrow, and 28 edges of absorption by as much, either way."}, "values": {"band_gap_eV": 5.89, "gap_type": "direct", "valence_top_at": "Γ", "conduction_bottom_at": "Γ", "least_direct_gap_eV": 5.89, "band_gap_with_spin_orbit_eV": 5.87}, "structure": {"cell": {"a": 6.167, "c": 8.587}, "sites": [["Cs", "1a", 0, 0, 0], ["Cs", "2d", "1/3", "2/3", 0.2559], ["La", "1b", 0, 0, 0.5], ["As", "2d", "1/3", "2/3", 0.7298], ["O", "2d", "1/3", "2/3", 0.9233], ["O", "6i", 0.1837, 0.8163, 0.6604]], "relaxed_in": "r²SCAN", "starting_structure": "a calculated one from the Alexandria database"}, "ground_state": {"method": "r²SCAN", "program": "dft", "energy_above_hull_meV_per_atom": 0, "band_gap_eV": 4.87, "magnetic_order": "none"}, "notes_on_the_results": {"notes": ["The gap with spin–orbit coupling is HSE06's, less the 0.02 eV that the coupling takes from the gap in r²SCAN on this structure."]}, "run_times": {"this_property": ["HSE06 single point with band energies (14 atoms, 18 k-points, bands at 3 k-points): 16 s on 16 vCPUs (AMD EPYC).", "r²SCAN+SOC single point with band energies (14 atoms, 36 k-points, with a search for the band edges over many further k-points): 12 s on 16 vCPUs (AMD EPYC).", "Together these used 7.5 vCPU-minutes.", "Of these, the runs added for a study of the band edges with spin–orbit coupling (methods run: r²SCAN+SOC) used 3.2 vCPU-minutes.", "A calculation may also rest on runs that weren't added for it."]}}